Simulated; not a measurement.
{"formula": "Mg3Al2Si3O12", "space_group": "Ia-3d", "property": "relaxed structure and ground state", "method": {"name": "r²SCAN+D4", "program": "dft", "in_general": "The crystal is relaxed with density functional theory in a plane-wave PAW code, using r²SCAN+D4, with spin. That is r²SCAN, a meta-GGA functional, with the D4 correction for dispersion forces. DFT starts from a learned potential's guess (PET-MAD or PET-OMat) where that lies near the starting structure, and from the starting structure too where the guess goes far. A few collinear magnetic orders are tried wherever a moment survives, and the relaxation keeps the starting symmetry unless such an order lowers it. All this is at 0 K, for perfectly ordered crystals, without zero-point energy, spin–orbit coupling or a Hubbard U. D4 adds an attraction between pairs of atoms, whose strength goes by their elements, their numbers of neighbours and their estimated charges, and a term for triples. For many elements the pairs' strength can change abruptly with the number of neighbours, which put steps of up to 40 meV per atom in the energies of their measured crystals as we scaled the cells. Such steps turned up with Be, Na, Mg, K, Ca, Cr, Mn, Fe, Co, Ni, Rb, Sr, Tc, Ru, Pd, In, Sn, Cs, Ba, Eu, Re, Os, Tl and Pb, though seldom with some of them. Smaller ones, of up to about 7 meV per atom, also turned up with some of the other elements, most often Mo and W."}, "notes": ["The dispersion term of r²SCAN+D4 can change abruptly with an atom's number of neighbours. As we scaled measured crystals' cells, this put steps of up to 29 meV per atom in the energies of some with Mg. We didn't check this crystal or its elements' references for such a step. One could make its cell and energy wrong."], "values": {"volume_Å3_per_atom": 9.31, "density_g_per_cm3": 3.6, "formation_energy_eV_per_atom": -3.161, "band_gap_eV": 6.11, "least_direct_gap_eV": 6.17, "magnetic_order": "none"}, "structure": {"cell": {"a": 11.42}, "sites": [["Mg", "24c", 0.125, 0, 0.25], ["Al", "16a", 0, 0, 0], ["Si", "24d", 0.375, 0, 0.25], ["O", "96h", 0.0329, 0.551, 0.3467]], "relaxed_in": "r²SCAN+D4", "starting_structure": "a measured one from the Crystallography Open Database", "before_relaxation": {"space_group": "Ia-3d", "cell": {"a": 11.454}, "sites": [["Mg", "24c", 0.125, 0, 0.25], ["Al", "16a", 0, 0, 0], ["Si", "24d", 0.375, 0, 0.25], ["O", "96h", 0.0329, 0.5503, 0.3467]]}}, "measured": ["Measured at 300 K: a = 11.454 Å (Pavese et al., American Mineralogist 80, 457, 1995; COD 9001685). The relaxed volume is 0.9% smaller. In the measured cell, the relaxed fractional coordinates put every atom within 0.01 Å of its measured place."], "notes_on_the_results": {"notes": ["Relaxed Mg₃Al₂Si₃O₁₂: space group Ia-3d, 80 atoms in the primitive cell, 9.31 Å³ per atom, 3.60 g/cm³", "Neighbours: Mg has 8 O (4 at 2.19 and 4 at 2.33 Å). Al has 6 O at 1.88 Å [AlO₆ octahedron]. Si has 4 O at 1.63 Å [SiO₄ tetrahedron, angles 100 to 115°]. O has 1 Si at 1.63 Å, 1 Al at 1.88 Å (Si–O–Al 130°) and 2 Mg at 2.19 and 2.33 Å. The shortest Mg–Si distance is 2.85 Å, Mg–Al 3.19 Å, Al–Si 3.19 Å, Mg–Mg 3.50 Å and Si–Si 3.50 Å.", "Formation energy: −3.161 eV per atom, from hcp Mg (space group P6_3/mmc), fcc Al (space group Fm-3m), Si (space group Fd-3m) and O₂ molecules.", "Magnetism: no moments survive from a start with parallel spins.", "Band gap (r²SCAN+D4): 6.11 eV, indirect, from H to Γ. The least direct gap is 6.17 eV, at Γ."]}, "run_times": {"this_calculation": ["The learned potential PET-MAD, first guess at the structure, which DFT may not use (80 atoms): 13 s on 4 vCPUs (Intel Xeon).", "r²SCAN+D4 single point, 2 runs (80 atoms): 11 s (3×3×3 k-mesh, spin-polarised) and 11 s (4×4×4 k-mesh) on 16 vCPUs (AMD EPYC).", "r²SCAN+D4 relaxation (80 atoms, 3×3×3 k-mesh, 5 steps): 11 s on 16 vCPUs (AMD EPYC).", "r²SCAN+D4 single point with band energies, 3 runs (80 atoms, 3×3×3 k-mesh): from 14 s (bands at 11 k-points) to 18 s (bands at 22 k-points) on 16 vCPUs (AMD EPYC), summing to 49 s.", "Together these used 23 vCPU-minutes."]}}